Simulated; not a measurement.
{"formula": "Mg2Rh3In", "space_group": "Cmmm", "property": "orbital make-up of the electronic states", "method": {"name": "r²SCAN, with Löwdin's projections of the states", "program": "our DFT code", "known_error": "In our tests on 61 crystals, our DFT code and VASP agreed within 0.05 eV on a centre and 1 point on a share nine times in ten, but another choice of orbitals often changes a share by 10 to 60% of itself, and typically moves a centre by 0.1 eV, or by 0.3 for an early metal's d and 0.7 for a metal's p."}, "notes": ["Our DFT code projects the states on free atoms' orbitals, made orthogonal by Löwdin's method, and our own script averages over energy, so counts and shares are approximate.", "A shell's centre is the mean energy of the middle 80% of its filled states, over all its element's atoms, and its marks are the means around their 10% and 90% points. Its count includes its share of the bonds, so a formally empty shell has one too.", "Energies are from the Fermi level, and states are counted down to −12 eV, or −17 for In 5s and In 5p. A shell may have gaps between its marks, so its centre is a mean and needn't be a level. Weight in a distant band can pull a mark far out, and the centre too.", "Densities of states are of both spins, and are converged to about 5%, except beside narrow peaks and in dips. Those at the Fermi level are averaged over about 0.1 eV, so beside a steep edge they take in its tail.", "The rest of the states lies in shells that aren't named, such as most elements' outer s, or in no orbital, as between the atoms. Most metals' empty p shells aren't projected on, so their neighbours' counts and shares take in part of that weight.", "These states are calculated without spin–orbit coupling, which would split In 5p."], "values": {"filled_shells": {"Rh 4d": {"electrons_per_atom": 8.7, "centre_eV": -1.85, "lower_mark_eV": -3.5, "upper_mark_eV": -0.7}, "In 5s": {"electrons_per_atom": 1.1, "centre_eV": -6.29, "lower_mark_eV": -8.1, "upper_mark_eV": -2.8}, "In 5p": {"electrons_per_atom": 2.3, "centre_eV": -3.32, "lower_mark_eV": -6.0, "upper_mark_eV": -0.7}}, "states_at_the_fermi_level_per_eV_per_atom": 0.38, "mean_states_per_eV_per_atom_in_ranges_from_the_fermi_level": {"−1.5 to 0 eV": 1.37, "−0.3 to 0 eV": 0.44, "0 to 0.3 eV": 0.35, "0 to 1.5 eV": 0.26}, "shares_at_the_fermi_level_percent": {"Rh 4d": 68, "In 5p": 11, "In 5s": 1, "the rest": 20}, "states_at_the_fermi_level_per_eV_per_atom_of_its_element": {"Rh 4d": 0.51, "In 5s": 0.03, "In 5p": 0.26}}, "structure": {"cell": {"a": 4.415, "b": 13.245, "c": 3.147}, "sites": [["Mg", "4i", 0, 0.3321, 0], ["Rh", "2c", 0.5, 0, 0.5], ["Rh", "4j", 0, 0.1681, 0.5], ["In", "2a", 0, 0, 0]], "relaxed_in": "r²SCAN", "starting_structure": "a calculated one from the Alexandria database"}, "ground_state": {"method": "r²SCAN", "program": "our DFT code", "energy_above_hull_meV_per_atom": 9, "magnetic_order": "none"}, "notes_on_the_results": {"notes": ["Within 1.5 eV of the Fermi level the density of states, per eV and atom and averaged over about 0.1 eV, is highest (2.33) at −1.10 eV. It stays above half of that from −1.93 to −0.48 eV, which reaches beyond those 1.5 eV. Within 1.5 eV of the Fermi level it is lowest (0.14) at +0.75 eV."]}, "run_times": {"this_property": ["Our DFT code, r²SCAN single point with density of states (6 atoms, 891 k-points, 5,376-point k-mesh for the density of states): 22 s on 16 vCPUs (AMD EPYC)."]}}